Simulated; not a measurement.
{"formula": "FeZrF6", "space_group": "P-1", "property": "magnetic ordering temperature, exchange couplings and magnons", "method": {"name": "r²SCAN+U (U = 2.5 eV on Fe) fit to collinear orders' energies, with a classical Monte Carlo", "program": "The DFT code and UppASD 6.0.2", "known_error": "On oxides and fluorides with a U it was mostly too low, and came within a quarter of the measured ordering temperature for 7 of 9 in our first test but only 1 of 11 in a second, where it gave 0.1 to 2 times the measured one, and it was far too high for a ferromagnetic iodide."}, "notes": ["These values belong to the calculated collinear order, which may well not be the real one, and another order would have others.", "The couplings are from the energies of collinear orders, with the relaxed crystal held. 17 runs were made, in cells of up to 32 atoms. The k-meshes have 20 to 40 points.", "The model leaves out anisotropy, which can hold a collinear order against a small gain.", "The Curie–Weiss temperature is much rougher than an ordering temperature, and can have the wrong sign where couplings compete.", "A coupling's neighbours are the number of such pairs that an atom of its first site has, on average.", "With the same couplings, quantum spins S would have mean-field and Curie–Weiss temperatures (S + 1)/S times as large as these classical ones.", "With a U the couplings and magnons may still be too strong. Classical spins order too low, which can hide that in the temperature.", "The remaining notes are on the crystal's structure and ground state.", "In our tests on five chlorides and bromides, the gap in r²SCAN with a U was up to 1.5 eV too narrow. We have tested no fluoride, whose gap may be several eV too narrow.", "r²SCAN+U can choose the wrong magnetic order, or give one to a crystal that really has none.", "With a U, an order of the d orbitals can distort a crystal far more than it really does."], "caution": "Some of these results are doubtful; see the notes after them.", "structure": {"cell": {"a": 5.451, "b": 5.504, "c": 5.688, "alpha": 90.54, "beta": 118.14, "gamma": 119.57}, "sites": [["Fe", "1a", 0, 0, 0], ["Zr", "1g", 0, 0.5, 0.5], ["F", "2i", 0.0838, 0.8358, 0.7475], ["F", "2i", 0.0942, 0.7474, 0.2575], ["F", "2i", 0.4906, 0.6542, 0.7452]], "relaxed_in": "r²SCAN+U (U = 2.5 eV on Fe)", "starting_structure": "a calculated one from the Materials Project"}, "values": {"neel_temperature_K": null, "mean_field_temperature_K": null, "curie_weiss_temperature_K": -4.7, "model_keeps_the_order": false, "magnon_bandwidth_meV": null, "mean_spins_with_what_they_induce_μB": {"Fe": 4.0}, "chief_couplings": [{"pair": "Fe–Fe", "distance_Å": 5.45, "neighbours": 2, "spins": "parallel", "J_meV": -0.03}, {"pair": "Fe–Fe", "distance_Å": 5.51, "neighbours": 4, "spins": "opposed", "J_meV": -0.03}, {"pair": "Fe–Fe", "distance_Å": 5.69, "neighbours": 2, "spins": "parallel", "J_meV": -0.04}, {"pair": "Fe–Fe", "distance_Å": 5.73, "neighbours": 4, "spins": "half opposed", "J_meV": -0.03}, {"pair": "Fe–Fe", "distance_Å": 7.88, "neighbours": 2, "spins": "opposed", "J_meV": -0.4}]}, "ground_state": {"method": "r²SCAN+U", "program": "dft", "energy_above_hull_meV_per_atom": 20, "magnetic_order": "antiferromagnetic"}, "notes_on_the_results": {"notes": ["They are fitted to E = −Σ J e·e over pairs of unit vectors, so a positive J favours parallel spins. There are 7 couplings, out to 7.9 Å, which take in those of longer bonds. The fit misses the energies by 0.00 meV per spin, where those energies span 1.0 meV per spin.", "All of one atom's couplings add up to: Fe +0.84 meV. In such a sum each counts as positive where it favours this order. In the model, parallel spins lie 1.0 meV per spin above this order, with the structure held.", "Cooled in UppASD, the model ends in a spiral or canted state, 0.03 meV per spin below this order. That gain is 7.0% of the cooled state's energy. In that state the Fe–Fe pairs at 5.69 Å that are parallel in this order have a mean cosine of +0.12, and the Fe–Fe pairs at 5.73 Å that are parallel in this order have a mean cosine of −0.96.", "In a classical Monte Carlo (UppASD) the cooled state orders at 1.4 K, against 3.5 K in mean field. Since that state isn't the collinear order that was calculated, neither of its temperatures is given as a value.", "The remaining notes are on the crystal's structure and ground state.", "The crystal's relaxation began in space group R-3 with 8 atoms in the primitive cell, and didn't keep that symmetry."]}, "run_times": {"this_property": ["r²SCAN+U single point, 17 runs (spin-polarised): from 10 s (16 atoms, 40 k-points) to 40 s (32 atoms, 20 k-points) on 16 vCPUs (AMD EPYC), summing to 8.2 min.", "UppASD, classical Heisenberg Monte Carlo temperature scan with the model's ground state (2 spins and 14 couplings per cell, supercells of some thousands of spins): 24 s on 16 vCPUs (AMD EPYC).", "Together these used 2.3 vCPU-hours."]}}